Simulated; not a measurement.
{"formula": "Rb3NaZn2H8", "space_group": "P-3m1", "property": "orbital make-up of the electronic states", "method": {"name": "r²SCAN, with Löwdin's projections of the states", "program": "our DFT code", "known_error": "In our tests on 61 crystals, our DFT code and VASP agreed within 0.05 eV on a centre and 1 point on a share nine times in ten, but another choice of orbitals often changes a share by 10 to 60% of itself, and typically moves a centre by 0.1 eV, or by 0.3 for an early metal's d and 0.7 for a metal's p."}, "notes": ["Our DFT code projects the states on free atoms' orbitals, made orthogonal by Löwdin's method, and our own script averages over energy, so counts and shares are approximate.", "A shell's centre is the mean energy of the middle 80% of its filled states, over all its element's atoms, and its marks are the means around their 10% and 90% points. Its count includes its share of the bonds, so a formally empty shell has one too.", "In our tests against measurement (in arXiv:1505.05245 and arXiv:2007.11150), r²SCAN put the d states of Zn and Cd 1.6 to 3.2 eV too high.", "Energies are from the valence-band top, and states are counted down to −12 eV, or −17 for Rb 4p and Zn 3d. A shell may have gaps between its marks, so its centre is a mean and needn't be a level. Weight in a distant band can pull a mark far out, and the centre too.", "The shares of the highest filled and the lowest empty state are means over any states that are degenerate with them. Those within 0.3 eV can differ, since a flatter band nearby can outweigh that state.", "These states are calculated without spin–orbit coupling, which would split Rb 4p.", "The remaining notes are on the crystal's structure and ground state.", "The gap in r²SCAN is typically 20 to 30% too narrow, by our tests."], "caution": "Some of these results are doubtful; see the notes after them.", "values": {"filled_shells": {"Rb 4p": {"electrons_per_atom": 6.0, "centre_eV": -9.97, "lower_mark_eV": -10.2, "upper_mark_eV": -9.8}, "Zn 3d": {"electrons_per_atom": 10.0, "centre_eV": -4.96, "lower_mark_eV": -5.2, "upper_mark_eV": -4.1}, "H 1s": {"electrons_per_atom": 1.6, "centre_eV": -1.42, "lower_mark_eV": -4.7, "upper_mark_eV": -0.3}}, "shares_within_0.3_eV_of_the_valence_band_top_percent": {"H 1s": 86, "Zn 3d": 7, "the rest": 7}, "shares_within_0.3_eV_of_the_conduction_band_bottom_percent": {"H 1s": 3, "the rest": 97}, "shares_of_the_highest_filled_state_percent": {"H 1s": 86, "Zn 3d": 7, "the rest": 7}, "shares_of_the_lowest_empty_state_percent": {"H 1s": 1, "the rest": 99}}, "structure": {"cell": {"a": 5.925, "c": 7.83}, "sites": [["Rb", "1a", 0, 0, 0], ["Rb", "2d", "1/3", "2/3", 0.3165], ["Na", "1b", 0, 0, 0.5], ["Zn", "2d", "1/3", "2/3", 0.7556], ["H", "2d", "1/3", "2/3", 0.9609], ["H", "6i", 0.183, 0.817, 0.676]], "relaxed_in": "r²SCAN", "starting_structure": "a calculated one, made by putting other elements into a structure from the Materials Project or the Crystallography Open Database and relaxing it with the learned potential PET-OMat"}, "ground_state": {"method": "r²SCAN", "program": "our DFT code", "energy_above_hull_meV_per_atom": 1, "magnetic_order": "none"}, "notes_on_the_results": {"notes": ["The highest energy at which Rb 4p holds most of the states is −9.74 eV, and the next band begins 4.50 eV above that.", "The rest of the states lies in shells that aren't named, such as most elements' outer s, or in no orbital, as between the atoms. At the conduction-band bottom it is so large that the named shells are a poor description. Most metals' empty p shells aren't projected on, so their neighbours' counts and shares take in part of that weight."]}, "run_times": {"this_property": ["Our DFT code, r²SCAN single point with density of states (14 atoms, 100 k-points, 847-point k-mesh for the density of states): 28 s on 16 vCPUs (Intel Xeon)."]}}